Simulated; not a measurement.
{"formula": "TiZn2Si", "space_group": "P4/mmm", "property": "Bader charges", "method": {"name": "r²SCAN, with Bader's analysis of the density", "program": "our DFT code", "known_error": "In our tests on over 100 crystals, our DFT code's and VASP's mean charges of an element differed by 0.01 e in the median, and by about 0.3 e at most, in perchlorates, where our DFT code's match a calculation with all the electrons."}, "notes": ["A Bader charge is not an oxidation state: in a salt it's usually smaller, and in an alloy it also counts how the atoms share the space.", "Our own script averages the atoms' charges, and gives any maximum of the density on a bond between two like atoms of a non-metal or metalloid to those atoms.", "Electrons between the atoms, as in an electride, count as an atom's unless the density has a maximum there."], "values": {"mean_charges_e": {"Ti": 1.22, "Zn": -0.19, "Si": -0.85}, "mean_basin_volumes_Å3": {"Ti": 10.4, "Zn": 13.8, "Si": 18.1}}, "structure": {"cell": {"a": 3.76, "c": 3.966}, "sites": [["Ti", "1a", 0, 0, 0], ["Zn", "2e", 0, 0.5, 0.5], ["Si", "1c", 0.5, 0.5, 0]], "relaxed_in": "r²SCAN", "starting_structure": "a calculated one from the Alexandria database"}, "ground_state": {"method": "r²SCAN", "program": "our DFT code", "energy_above_hull_meV_per_atom": 67, "magnetic_order": "none"}, "run_times": {"this_property": ["Our DFT code, r²SCAN single point with Bader charges (4 atoms, 3,718 k-points): 18 s on 4 vCPUs (AMD EPYC)."]}}